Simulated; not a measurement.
{"series": "Knocking Al off bare AlN(10-10), from atom 84", "what_changes": "the kick's angle from the normal, at one azimuth", "about": "These values are gathered from the members' own records, and the series may have further members that aren't given here. A pair of members is compared in the methods that have both. The methods disagree on it if two put it in opposite orders, each by more than any stated margin, and it's otherwise too close to tell if one is within that margin. Signs are counted likewise. A percentage is null where the mean size is within the margin. Agreement between methods doesn't show that they're right.", "quantities": [{"quantity": "the least kick that takes it off, in eV", "methods_and_checks": ["Molecular dynamics in r²SCAN in VASP, on few k-points, with each threshold found to within 3%. Where surfaces are compared, each has one site, chosen for its few bonds to the host, and beside a foreign atom if any is. It needn't be the easiest site. A group's atoms all get the same velocity, and the threshold for a recoil of just one of them could be quite different. A sample was searched again in other functionals. Three thresholds in r²SCAN were checked against electron-beam damage. A threshold's largest part is the energy to free an atom, which was checked by 24 elements' cohesive energies, without zero-point or spin–orbit terms. In r²SCAN those are a mean of 0.36 eV (6%) off, and the differences between elements 0.51 eV (25%), of which 94% have the right sign. The three thresholds meet the marks that were set beforehand, and those differences miss theirs, of 20%. Neither check has a surface of this sort, so it's unchecked."], "members": [{"member": "0°", "r²SCAN": 13.7}, {"member": "25°", "note": "After a weaker kick it comes back while moving fast sideways, and might then bounce off.", "r²SCAN": 15.1}, {"member": "50°", "note": "It probably has to squeeze past another atom. After a weaker kick it comes back while moving fast sideways, and might then bounce off.", "r²SCAN": 22.2}]}, {"quantity": "the frozen removal energy, in eV", "methods_and_checks": ["In VASP, on few k-points. The energy to take the kicked atoms far away with every atom frozen, theirs and the slab's, as single points on the r²SCAN structure. The slab and the free atoms are each neutral, and each the lowest that a few starting spins led to. The other methods start from r²SCAN's electronic states, and only rVV10 has long-range dispersion. Nothing relaxes, so it's more than a desorption energy. It can't be measured."], "members": [{"member": "0°", "r²SCAN": 11.73, "r²SCAN+rVV10": 11.9, "PBEsol": 11.94, "RPBE": 10.6, "HSE06": 11.79}, {"member": "25°", "r²SCAN": 11.73, "r²SCAN+rVV10": 11.9, "PBEsol": 11.94, "RPBE": 10.6, "HSE06": 11.79}, {"member": "50°", "r²SCAN": 11.73, "r²SCAN+rVV10": 11.9, "PBEsol": 11.94, "RPBE": 10.6, "HSE06": 11.79}], "agreement": {"margin": 0.1, "all methods": {"on_each_member's_sign": {"agree": 3, "disagree": 0}, "on_each_pair's_order": {"agree": 0, "disagree": 0, "too_close_to_tell": 3}}, "r²SCAN+rVV10 against r²SCAN": {"on_each_member's_sign": {"agree": 3, "disagree": 0}, "on_each_pair's_order": {"agree": 0, "disagree": 0, "too_close_to_tell": 3}, "mean_difference": 0.17, "mean_absolute_difference_as_percent_of_the_mean_size": 1.4, "mean_absolute_difference_in_changes_between_members_as_percent_of_their_mean_size": null}, "PBEsol against r²SCAN": {"on_each_member's_sign": {"agree": 3, "disagree": 0}, "on_each_pair's_order": {"agree": 0, "disagree": 0, "too_close_to_tell": 3}, "mean_difference": 0.21, "mean_absolute_difference_as_percent_of_the_mean_size": 1.8, "mean_absolute_difference_in_changes_between_members_as_percent_of_their_mean_size": null}, "RPBE against r²SCAN": {"on_each_member's_sign": {"agree": 3, "disagree": 0}, "on_each_pair's_order": {"agree": 0, "disagree": 0, "too_close_to_tell": 3}, "mean_difference": -1.13, "mean_absolute_difference_as_percent_of_the_mean_size": 9.6, "mean_absolute_difference_in_changes_between_members_as_percent_of_their_mean_size": null}, "HSE06 against r²SCAN": {"on_each_member's_sign": {"agree": 3, "disagree": 0}, "on_each_pair's_order": {"agree": 0, "disagree": 0, "too_close_to_tell": 3}, "mean_difference": 0.06, "mean_absolute_difference_as_percent_of_the_mean_size": 0.5, "mean_absolute_difference_in_changes_between_members_as_percent_of_their_mean_size": null}}}]}